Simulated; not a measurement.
{"reaction": "SeH(SiH3) → SeH + SiH3", "what": "Loss of SiH3 from hydrido(silyl)selenium as a radical, in the gas", "ligands": {"SiH3": "silyl"}, "about": "Each species is calculated as one uncharged molecule in vacuum, in its lowest form found, whatever its form in a real solid, liquid or vapour. Molecules are chosen to fill series, and some have never been made.", "series": ["Loss of SiH3 from MH(SiH3) as a radical, in the gas", "Loss of X from SeHX as a radical, in the gas", "Loss of SiH3 from Se(SiH3)Z as a radical, in the gas"], "method": {"program": "The DFT code, in Gaussian basis sets, with all electrons and scalar relativity (X2C).", "structures": "Shapes, conformers and spins were searched with the learned potential OrbMol-v2. The lowest few of each spin were then relaxed in PBE0-D3(BJ), which also gave the harmonic vibrations. That used x2c-TZVPPall on C and H, and the energies' basis on other atoms.", "energies": "Single points on those structures, each with a search for lower electronic states, in x2c-TZVPPall (quadruple zeta from K on) with added diffuse functions, and with no counterpoise correction. Open shells are unrestricted, and so is a singlet where that lowers it. Each species has the spin that is lowest in ωB97M-V, which is the main method. ωB97M(2) is a double hybrid.", "CCSD(T)": "On restricted Hartree–Fock orbitals, in x2c-TZVPPall, plus MP2's change on going to x2c-QZVPPall with added diffuse functions. Hf to Hg instead have cc-pwCVTZ-PP and cc-pwCVQZ-PP, with core potentials. The valence is correlated, with any shells just under it, and the rest is frozen. It isn't extrapolated to a complete basis.", "thermal_terms": "An ideal gas at 1 bar, of rigid rotors with PBE0-D3(BJ)'s unscaled harmonic vibrations. The entropy of modes under about 100 cm⁻¹ is damped by Grimme's formula. Only one conformer counts, so entropies and free energies of floppy molecules are rough. All the methods share these terms, and the spin–orbit shift.", "charges_and_bond_orders": "Intrinsic charges and spin populations come from the DFT code's own form of intrinsic atomic orbitals, and bond orders are Wiberg–Mayer indices in similar orbitals.", "spin_orbit_coupling": "Only degenerate radicals' first-order lowering is counted, from their PBE0 orbitals, or for a free atom from the DFT code's built-in PBE atom."}, "check_against_measurements": "On 36 measured main-group bond enthalpies (nearly all to H, halogens or alkyls, and none of them to Ga or In), ωB97M-V is off by a mean of 10 kJ/mol (3.1%), and passes the marks that were set beforehand. Its changes between like molecules are 18% off, and 40 of the 40 clear ones have the right sign. The other methods' mean errors are PBE0-D3(BJ) 4.7% on 39, r²SCAN-D4 5.4% on 39, ωB97M(2) 3.3%, CCSD(T) 3.3% on 38. Cases that the two ωB97M functionals were probably fitted to don't count for those.", "check_of_the_search": "Of 139 random reactions that were searched again, with 2.5 times the effort and other random starts, 0 of 263 species and 2 of 32 saddles came out over 4 kJ/mol lower. The largest fall in a barrier was 41 kJ/mol (13%). The reaction enthalpies moved by a mean of 0.1 kJ/mol (0.04%). That leaves out 1 whose repeat hadn't ended.", "products_less_reactants": {"enthalpy_at_298_K_kJ_per_mol": {"ωB97M-V": 316.2, "PBE0-D3(BJ)": 313.3, "r²SCAN-D4": 306.3, "ωB97M(2)": 322.5, "CCSD(T)": 316.8}, "agreement": "The 5 values agree on its sign. They span 16 kJ/mol, or 5% of ωB97M-V's.", "its_parts_kJ_per_mol": {"ωB97M-V electronic energy": 337.3, "spin–orbit shift": -10.6, "PBE0-D3(BJ) zero-point energy": -15.6, "heating to 298 K": 5.1}, "PBE0-D3(BJ)_entropy_at_298_K_J_per_mol_K": 135, "ωB97M-V_Gibbs_energy_at_1_bar_kJ_per_mol": {"298 K": 276, "500 K": 248, "700 K": 221}, "D3(BJ)_dispersion's_part_of_PBE0's_value_kJ_per_mol": 5.6}, "the_broken_bond_in_PBE0-D3(BJ)": {"ligand": "SiH3", "distances_Å": {"Se–Si": 2.277}, "bond_order": 1.02, "relaxed_force_constant_N_per_m": 205, "ligand's_intrinsic_charge_e": 0.18, "ligand's_Bader_charge_e": 0.62, "electronic_energy_to_part_the_unrelaxed_fragments_kJ_per_mol": 334, "their_relaxation_afterwards_kJ_per_mol": {"the rest": 0, "the ligand": -1}}, "ceilings_on_the_rate": {"method": "A rough ceiling, as no path was searched: the equilibrium constant, times the rate at which the two products would rejoin if every collision of hard spheres 5 Å across did so, and at most kT/h. A barrier to rejoining, a change of spin or the need to line up makes the real rate lower, perhaps by powers of ten. It's the forward rate alone, in the high-pressure limit, so a small molecule at a reactor's pressure can be far slower, and a surface far faster. The rates aren't checked against measurements, and an error of 10 kJ/mol changes one 8-fold at 300 °C. The methods share their entropies, whose error can be tenfold too, and isn't in the spread.", "200 °C": {"log10_of_the_rate_per_s": {"ωB97M-V": -17.9, "PBE0-D3(BJ)": -17.6, "r²SCAN-D4": -16.8, "ωB97M(2)": -18.6, "CCSD(T)": -18.0}, "spread_across_methods_in_powers_of_ten": 1.8, "in_ωB97M-V": {"set_by": "the products' parting", "ΔH_kJ_per_mol": 316, "log10_of_the_prefactor_of_exp(−ΔH/RT)_per_s": 17.0}}, "300 °C": {"log10_of_the_rate_per_s": {"ωB97M-V": -11.9, "PBE0-D3(BJ)": -11.6, "r²SCAN-D4": -11.0, "ωB97M(2)": -12.4, "CCSD(T)": -11.9}, "spread_across_methods_in_powers_of_ten": 1.5, "in_ωB97M-V": {"set_by": "the products' parting", "ΔH_kJ_per_mol": 316, "log10_of_the_prefactor_of_exp(−ΔH/RT)_per_s": 16.9}}, "400 °C": {"log10_of_the_rate_per_s": {"ωB97M-V": -7.6, "PBE0-D3(BJ)": -7.4, "r²SCAN-D4": -6.9, "ωB97M(2)": -8.1, "CCSD(T)": -7.7}, "spread_across_methods_in_powers_of_ten": 1.3, "in_ωB97M-V": {"set_by": "the products' parting", "ΔH_kJ_per_mol": 315, "log10_of_the_prefactor_of_exp(−ΔH/RT)_per_s": 16.8}}}, "species": [{"species": "SeH(SiH3)", "name": "hydrido(silyl)selenium", "formula": "H4SeSi", "spin": "singlet", "starts_relaxed": {"by the learned potential": 24, "by DFT, until clearly higher": 3}, "in_PBE0-D3(BJ)": {"bonds_to_the_centre": [{"ligand": "H", "count": 1, "distances_Å": {"Se–H": 1.467}, "bond_order": 0.98, "relaxed_force_constant_N_per_m": 345, "ligand's_intrinsic_charge_e": 0.08}, {"ligand": "SiH3", "count": 1, "distances_Å": {"Se–Si": 2.277}, "bond_order": 1.02, "relaxed_force_constant_N_per_m": 205, "ligand's_intrinsic_charge_e": 0.18}], "angles_degrees": {"H–Se–Si": [93]}, "centre's_charge_e": {"intrinsic": -0.26, "Bader": -0.53}, "dipole_moment_D": 0.8, "highest_filled_level_eV": -7.09, "orbital_gap_eV": 6.53, "zero_point_energy_kJ_per_mol": 85.6, "entropy_at_298_K_J_per_mol_K": 287, "strongest_harmonic_infrared_bands_[cm⁻¹,km/mol]": [[905, 283], [954, 56], [2222, 73], [2231, 88], [2244, 77]], "atoms_Å": "Se 0.000 0.000 0.000; H -0.959 -0.199 1.091; Si -1.058 1.877 -0.738; H -2.451 1.585 -1.159; H -1.076 2.935 0.301; H -0.260 2.325 -1.903"}}, {"species": "SeH", "name": "selenium monohydride", "formula": "HSe", "spin": "doublet", "⟨S²⟩_in_ωB97M-V": 0.753, "starts_relaxed": {"by the learned potential": 8, "by DFT, until clearly higher": 1}, "in_PBE0-D3(BJ)": {"bonds_to_the_centre": [{"ligand": "H", "count": 1, "distances_Å": {"Se–H": 1.468}, "bond_order": 0.99, "relaxed_force_constant_N_per_m": 346, "ligand's_intrinsic_charge_e": 0.09}], "centre's_charge_e": {"intrinsic": -0.09, "Bader": 0.09}, "centre's_intrinsic_spin_population": 1.02, "dipole_moment_D": 0.48, "highest_filled_level_eV": -6.99, "orbital_gap_eV": 2.6, "zero_point_energy_kJ_per_mol": 14.5, "entropy_at_298_K_J_per_mol_K": 205, "strongest_harmonic_infrared_bands_[cm⁻¹,km/mol]": [[2429, 10]], "atoms_Å": "Se 0.000 0.000 0.000; H -0.220 0.365 1.405"}}, {"species": "SiH3", "name": "silyl radical", "formula": "H3Si", "smiles": "[SiH3]", "spin": "doublet", "⟨S²⟩_in_ωB97M-V": 0.751}], "run_times": ["search over shapes, conformers and spins, with the learned potential OrbMol-v2, 3 runs (2 to 6 atoms): 11 to 20 s each on 4 vCPUs (AMD EPYC).", "PBE0-D3(BJ) relaxations and vibrations, in the DFT code, 3 runs (2 to 6 atoms): 8 to 89 s each on 4 vCPUs (AMD EPYC).", "single points in four functionals, with PBE0's charges and bond orders, in the DFT code, 3 runs (2 to 6 atoms): 10 to 31 s each on 4 vCPUs (AMD EPYC).", "CCSD(T) in a triple-zeta basis, and MP2 in a quadruple-zeta one, in the DFT code (6 atoms): 10 s on 8 vCPUs (AMD EPYC).", "CCSD(T) in a triple-zeta basis, and MP2 in a quadruple-zeta one, in the DFT code, 2 runs (2 to 4 atoms): 4 s each on 4 vCPUs (AMD EPYC).", "PBE0-D3(BJ) single points of the two unrelaxed fragments, in the DFT code (2 atoms): 6 s on 4 vCPUs (AMD EPYC)."]}